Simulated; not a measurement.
{"formula": "CaVAs2O7", "space_group": "P2_1/c", "property": "altermagnetism and spin splitting", "method": {"name": "r²SCAN+U (U = 1 eV on V)", "program": "dft", "known_error": "Its classing of a given order agreed with a second analysis for all 137 antiferromagnets in our tests, so it is as sure as the calculated order and structure."}, "notes": ["These values belong to the calculated collinear order, which may well not be the real one, and another order would have others.", "In the calculated order, spins are opposed in all of the V–V pairs at 4.74 Å and in none at 5.15 Å. The real crystal's pattern can be another.", "The remaining notes are on the crystal's structure and ground state.", "r²SCAN+U can choose the wrong magnetic order, or give one to a crystal that really has none.", "A U can give moments to a compound with one d electron that really has none, as it does the metal SrVO₃, and VO₂, whose ions really pair."], "caution": "The crystal's structure or ground state is in some doubt; see the notes after the results.", "values": {"is_altermagnet": false, "largest_spin_moment_within_a_sphere_μB": 0.71, "best_other_order_less_best_altermagnet_meV_per_magnetic_atom": -0.6}, "structure": {"cell": {"a": 8.083, "b": 8.401, "c": 10.384, "beta": 119.64}, "sites": [["Ca", "4e", 0.2408, 0.0678, 0.1039], ["V", "4e", 0.2966, 0.0608, 0.7114], ["As", "4e", 0.0348, 0.7491, 0.7414], ["As", "4e", 0.4335, 0.6959, 0.0352], ["O", "4e", 0.0455, 0.6099, 0.6307], ["O", "4e", 0.1088, 0.5714, 0.2178], ["O", "4e", 0.1829, 0.2559, 0.7731], ["O", "4e", 0.172, 0.7123, 0.9299], ["O", "4e", 0.2576, 0.1616, 0.5657], ["O", "4e", 0.4497, 0.6089, 0.1944], ["O", "4e", 0.4727, 0.6066, 0.6083]], "relaxed_in": "r²SCAN+U (U = 1 eV on V)", "starting_structure": "a calculated one from the Materials Project"}, "ground_state": {"method": "r²SCAN+U", "program": "dft", "energy_above_hull_meV_per_atom": 59, "magnetic_order": "antiferromagnetic", "kind_of_order_is_decided_in_this_method": false}, "notes_on_the_results": {"notes": ["It isn't an altermagnet, since an inversion takes one spin's atoms to the other's, which makes the two spins' bands the same at every k-point. Of the orders that were searched, the best altermagnet lies 0.6 meV per V higher. That compares the best order of each sort on the structure and k-points of the search's rougher runs, and so leaves out what each gains by relaxing.", "The remaining notes are on the crystal's structure and ground state.", "The magnetic order is undecided, since the lowest states are too close to rank with confidence.", "The gap depends on the order: in r²SCAN+U and on the same k-points, another state, with a net moment of 1.0 μB per formula unit, has a gap that is 0.06 eV narrower."]}}